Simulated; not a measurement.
{"defect": "a vacancy of O", "passivant": "H and F", "place": "0.3 Å into the orthorhombic Hf₀.₅Zr₀.₅O₂ from interface 1, orthorhombic Hf₀.₅Zr₀.₅O₂(100) under amorphous SiO₂", "stack": "orthorhombic Hf₀.₅Zr₀.₅O₂(100) on amorphous SiO₂", "series": ["the passivants of one O vacancy (at O233, a vacancy of O) in a stack of orthorhombic Hf₀.₅Zr₀.₅O₂(100) on amorphous SiO₂, by the passivant"], "model": "The clean cell has 261 atoms and is 11.3 × 11.3 Å in the plane. It repeats 13 Å of orthorhombic Hf₀.₅Zr₀.₅O₂ and 13 Å of amorphous SiO₂, with no vacuum. The periodic stack has 13 Å of orthorhombic Hf₀.₅Zr₀.₅O₂(100), at its own lattice, and 13 Å of amorphous SiO₂, with two abrupt interfaces and no hydrogen. The crystal's longest axis is normal to the interfaces, so it is polarised along them, and not across them. The glass was melted and quenched between the crystal's faces, with springs to keep the crystal whole, on the learned potential NEP89, and then annealed on the learned potential PET-MAD, while a restraint kept the layers from polarising along the normal. This one was chosen from 8 that r²SCAN relaxed, by their energies, gaps, built-in fields and odd coordinations. It was made with Hf, of which Zr then replaced half, in an ordered pattern. r²SCAN aged it by keeping whichever of 252 local disturbances lowered it, and relaxed its atoms and its period. It is one model of many possible local structures.", "method": "Plane-wave PAW DFT in our DFT code, with waves that fade out about a cutoff of 510 eV and end at 561, the one k-point (¼, ¼, ¼) and 0.01 eV of Gaussian smearing. The meta-GGA r²SCAN and the screened hybrid HSE06 each relaxed all the atoms, at a fixed lattice. The learned potential PET-MAD, which knows no charge, relaxed 42 starts of the bare defect and 56 with the passivant, and proposed their forms. Rough neutral single points, and then the relaxed states' orbitals, suggested which charges could be stable with the Fermi level between about -0.6 and 6.9 eV on HSE06's scale below. No charge past ±4 was tried, nor past ±2 in a cell that differs from the clean one only by an O atom or an added H. r²SCAN relaxed the likeliest forms, and any that were built by rule, with the charge +2, +1, 0, −1 or −2 when bare and +2, +1, 0, −1 or −2 with the passivant. In each charge that the bare defect or the passivated one held, it also relaxed any new form among the lowest two that another learned potential found from those forms and 32 or more distortions. For the bare and the passivated defect that search had two rounds, whose starts and forms are counted together, repeats included. The second had more and other distortions, and handed up to twice as many forms to r²SCAN. HSE06 relaxed the lowest of them, and further starts. Each charge's lowest state was then solved again with a free spin and a search for lower electronic states. A charge counts only if it stays at the defect, and its periodic images are removed by this study's own solution of Komsa and Pasquarello's model for layered dielectrics. The single points are only of the charges that HSE06 holds. So small a cell can't show a shallow level. A layer's band edges are calculated apart, in the same functional on a k-mesh, and lined up by the potential at its inner atoms. They are the bulk material's, and lack a thin layer's confinement, though a monolayer's are those of the lone sheet. A crystal's have r²SCAN's shift from spin–orbit coupling, which nothing else has, and a glass's lie in the tails of its bands. No energy has vibrations or temperature.", "known_errors": "Against 10 measured activation energies of H₂'s reaction with dangling bonds and of the H's loss, with zero-point terms, HSE06 was 0.35 eV off on average (16% of their size). That missed our marks, but beat predicting no change between like cases. The others' mean misses were: HISS 0.36 eV (17%), r²SCAN 0.39 eV (18%). At the Si and Ge of a channel, its barriers counted from H₂ in the gas were on average 0.33 eV too low (21%), and its energies to free an H atom 0.48 eV too high (18%). Some of the measured barriers count from H₂ dissolved in the oxide, which could move that first error by 0.1 eV (6%) either way. Those are all in Si, SiGe, SiC or SiO₂, and no other material's, passivant's or step's energy was checked. r²SCAN's anharmonic X–H stretches were on average 2.6% from 12 measured ones, some of them on free surfaces. That failed our check, as it did no better between like cases than predicting no change. Against 10 measured levels of dangling bonds at Si and SiC under SiO₂, HSE06 was 0.58 eV off on average (28% of the gap). That failed our check, as it did no better between like cases than predicting no change. On Si its +1/0 levels were on average 0.31 eV too low (28%), and its 0/−1 levels 0.13 eV too high (12%). On SiC those of a C adatom over a second-layer C, which may not be the measured centre, were 2.01 eV too high (62%). Against 46 measured levels of main-group defects in bulk crystals, placed in the middle of such stacks' channels, HSE06 gave a value for 43, and was 0.13 eV off on average (7% of the gap). That missed our marks, but beat predicting no change between like cases. Against 24 measured levels of transition metals placed likewise, HSE06 was 0.18 eV off on average (13% of the gap). That passed our check. Against 9 measured levels in insulators, which are less surely assigned, HSE06 gave a value for 7, and was 0.54 eV off on average (8% of the insulator's calculated gap), mostly too low. That missed our marks, but beat predicting no change between like cases. Against 36 measured valence offsets at insulators, HSE06 was 0.73 eV off on average (36% of their size), mostly too low. That missed our marks, but beat predicting no change between like cases. HSE06's isotropic hyperfine couplings were a median of 22% from 9 measured ones. That missed our marks, but beat predicting no change between like cases. A 4×4 k-mesh moved r²SCAN's formation energies of seven defects by up to 0.03 eV (about 1%) in a stack on Si that is 12 Å wide, and a Si vacancy's by 0.18 eV (about 5%) in one of 11 Å. The search for forms had one round unless the method says two, and it can miss a lower one, above all in a glass. After one round, a harder search put some charge over 0.1 eV lower in r²SCAN in 18 of 70 random defects, by 0.55 eV on average (19% of those formation energies) and up to 1.3. After two, a third round did so in 8 of 50 others, by 0.47 eV on average (23% of those formation energies) and up to 1.0. A state with fewer than two unpaired electrons had our DFT code's light search for lower electronic states, and its standard one lowered none of 180 such states. In 139 defects, VASP's r²SCAN levels on the same structures differed by 0.02 eV on average (0.8% of the first layer's HSE06 gap). In 73 cases drawn at random, a wider search from another seed found a passivated form over 0.1 eV lower in r²SCAN for 21, by up to 3.44 eV (74% of its binding energy). In 69 cases, VASP's r²SCAN binding energy on the same structures differed by 0.03 eV on average (0.5%).", "conventions": "Edges, levels and orbitals count from each functional's own valence edge of orthorhombic Hf₀.₅Zr₀.₅O₂, where that layer comes nearest to the bare defect. A built-in field makes that edge vary with depth, which moves any energy that changes the charge. A binding energy is what it takes to remove the passivant, and a reaction energy is negative where passivation gives energy off. An energy at an edge or at mid-gap has the Fermi level there in orthorhombic Hf₀.₅Zr₀.₅O₂, and each defect in its lowest held charge. Atoms keep their numbers in the clean stack, added ones follow those, and z runs across the layers. Each near atom is at its periodic image nearest the defect, so a bond may cross the cell's edge. An IAO charge is an atom's charge in our DFT code's intrinsic atomic orbitals.", "band_edges_eV": {"HSE06": {"orthorhombic Hf₀.₅Zr₀.₅O₂": {"valence": 0.0, "conduction": 5.57}, "amorphous SiO₂": {"valence": -0.57, "conduction": 6.9}}, "HISS": {"orthorhombic Hf₀.₅Zr₀.₅O₂": {"valence": 0.0, "conduction": 6.44}, "amorphous SiO₂": {"valence": -0.62, "conduction": 7.93}}, "TASK": {"orthorhombic Hf₀.₅Zr₀.₅O₂": {"valence": 0.0, "conduction": 5.2}, "amorphous SiO₂": {"valence": -0.56, "conduction": 7.93}}, "r²SCAN": {"orthorhombic Hf₀.₅Zr₀.₅O₂": {"valence": 0.0, "conduction": 4.45}, "amorphous SiO₂": {"valence": -0.48, "conduction": 5.88}}, "G₀W₀ from HSE06, in the bulk crystal, on HSE06's scale, with no like correction to the defect's levels": {"known_error": "G₀W₀'s edges aren't shown to be better than the hybrids'. It has no vertex terms or vibrations, its gap of Si is 1.41 eV, or 26% over the 1.12 measured at room temperature, and a start from r²SCAN made seven crystals' gaps 6 to 15% narrower.", "orthorhombic Hf₀.₅Zr₀.₅O₂": {"valence": -0.77, "conduction": 5.62}}}, "binding_energy_eV": {"against a free H atom and a free F atom": {"with both in charge +2": {"HSE06": 7.13, "HISS": 7.28, "r²SCAN": 7.45}, "with both in charge +1": {"HSE06": 6.92, "HISS": 7.13, "r²SCAN": 7.2}, "with both in charge 0": {"HSE06": 7.67, "HISS": 7.93, "r²SCAN": 8.06}, "with both in charge −1": {"HSE06": 7.52, "HISS": 7.79, "r²SCAN": 7.9}, "with both in charge −2": {"HSE06": 7.58, "HISS": 7.73, "r²SCAN": 7.99}, "at the valence edge": {"HSE06": 7.13, "HISS": 7.28, "r²SCAN": 7.45}, "at mid-gap": {"HSE06": 7.13, "HISS": 7.28, "r²SCAN": 7.45}, "at the conduction edge": {"HSE06": 7.58, "HISS": 7.73, "r²SCAN": 7.99}}}, "reaction_energy_at_mid-gap_eV": {"exchanging atoms with H₂ molecules and F₂ molecules": {"HSE06": -4.09, "HISS": -4.37, "r²SCAN": -4.26}, "from HF": {"HSE06": -1.18, "HISS": -1.33, "r²SCAN": -1.45}}, "effect on the gap of orthorhombic Hf₀.₅Zr₀.₅O₂": {"bare, it has a deep level in the gap; with the passivant, it has a deep level in the gap": ["HSE06", "HISS", "TASK", "r²SCAN"]}, "lowest_held_charges_as_the_Fermi_level_rises_through_that_gap": {"bare": {"HSE06": ["+2", "0", "−1", "−2"], "HISS": ["+2", "0", "−1", "−2"], "TASK": ["+2", "0", "−2"], "r²SCAN": ["+2", "0", "−1", "−2"]}, "passivated": {"HSE06": ["+2", "0", "−2"], "HISS": ["+2", "0", "−2"], "TASK": ["+2", "0", "−2"], "r²SCAN": ["+2", "0", "−2"]}}, "charge_transition_levels_eV": {"bare": {"+2/+1, which are never the lowest together in HSE06": {"HSE06": 4.64, "HISS": 5.31, "TASK": 4.04, "r²SCAN": 3.77}, "+2/0": {"HSE06": 3.86, "HISS": 4.54, "TASK": 3.46, "r²SCAN": 3.04}, "+1/0, which are never the lowest together in HSE06": {"HSE06": 3.07, "HISS": 3.77, "TASK": 2.88, "r²SCAN": 2.31}, "0/−1": {"HSE06": 5.02, "HISS": 5.72, "TASK": 4.62, "r²SCAN": 4.18}, "−1/−2": {"HSE06": 5.05, "HISS": 5.8, "TASK": 4.49, "r²SCAN": 4.27}}, "passivated": {"+2/+1, which are never the lowest together in HSE06": {"HSE06": 4.85, "HISS": 5.46, "TASK": 4.43, "r²SCAN": 4.02}, "+2/0": {"HSE06": 3.59, "HISS": 4.22, "TASK": 3.08, "r²SCAN": 2.73}, "+1/0, which are never the lowest together in HSE06": {"HSE06": 2.32, "HISS": 2.97, "TASK": 1.73, "r²SCAN": 1.45}, "0/−1, which are never the lowest together in HSE06": {"HSE06": 5.17, "HISS": 5.86, "TASK": 4.73, "r²SCAN": 4.34}, "0/−2": {"HSE06": 5.08, "HISS": 5.86, "TASK": 4.53, "r²SCAN": 4.26}, "−1/−2, which are never the lowest together in HSE06": {"HSE06": 4.99, "HISS": 5.85, "TASK": 4.32, "r²SCAN": 4.17}}}, "agreement_of_the_functionals": {"spread_of_the_binding_energy_at_mid-gap": "0.32 eV, or 4% of HSE06's binding energy", "all_give_the_reaction_with_the_elements_one_sign": true}, "bare_at_mid-gap_in_HSE06": [{"charge": "+2", "net_spin_moment_mu_B": 0, "atoms": [{"atom": "Si169", "bonds_angstrom": {"O254": 1.581, "O135": 1.611, "O214": 1.618, "O242": 1.688}, "bond_angles_degrees": [100.2, 105.0, 105.3, 108.2, 110.0, 125.3], "iao_charge": 1.76, "iao_charge_in_the_clean_stack": 1.77}, {"atom": "Hf46", "bonds_angstrom": {"O243": 1.926, "O121": 2.001, "O117": 2.021, "O225": 2.069, "O98": 2.193, "O103": 2.522}, "iao_charge": 1.54, "iao_charge_in_the_clean_stack": 1.56}, {"atom": "Zr44", "bonds_angstrom": {"O97": 1.989, "O250": 2.002, "O126": 2.069, "O103": 2.105, "O119": 2.219, "O242": 2.468}, "iao_charge": 1.65, "iao_charge_in_the_clean_stack": 1.64}, {"atom": "Hf50", "bonds_angstrom": {"O127": 1.94, "O119": 2.008, "O196": 2.022, "O105": 2.104, "O214": 2.137, "O92": 2.481, "O242": 2.817}, "iao_charge": 1.57, "iao_charge_in_the_clean_stack": 1.57}, {"atom": "O135", "bonds_angstrom": {"Si169": 1.611, "Si159": 1.657}, "bond_angles_degrees": [122.4], "iao_charge": -0.9, "iao_charge_in_the_clean_stack": -0.88}], "distances_across_the_defect_angstrom": {"Si169–Zr44": 3.71, "Hf46–Zr44": 4.03, "Si169–Hf46": 4.55}, "new_bonds_angstrom": {"Hf50–O92": 2.48, "O135–Si169": 1.61}, "broken_bonds_angstrom": {"Hf50–O135": 3.24}, "largest_move_of_a_host_atom_angstrom": {"within 5 Å": 1.09, "beyond": 0.4}, "localised_orbitals": [{"eV": 5.32, "spin": "both", "filling": 0.0, "share_on_the_near_atoms": 0.61, "largest_shares": {"Zr44": 0.4}}], "included_correction_for_periodic_images_eV": 0.1}], "passivated_in_HSE06": [{"charge": "+2", "net_spin_moment_mu_B": 0, "atoms": [{"atom": "H262", "bonds_angstrom": {"O128": 0.974}, "iao_charge": 0.36}, {"atom": "F263", "bonds_angstrom": {"Hf46": 2.118, "Zr44": 2.121}, "bond_angles_degrees": [122.5], "iao_charge": -0.49}, {"atom": "Si169", "bonds_angstrom": {"O254": 1.571, "O135": 1.621, "O214": 1.622, "O242": 1.691}, "bond_angles_degrees": [101.1, 103.0, 104.1, 111.5, 113.5, 121.3], "iao_charge": 1.77, "iao_charge_in_the_clean_stack": 1.77}, {"atom": "Hf46", "bonds_angstrom": {"O243": 1.925, "O117": 2.016, "O121": 2.039, "O225": 2.113, "F263": 2.118, "O98": 2.403, "O103": 2.727}, "iao_charge": 1.6, "iao_charge_in_the_clean_stack": 1.56}, {"atom": "Zr44", "bonds_angstrom": {"O126": 2.058, "O250": 2.084, "O103": 2.094, "O97": 2.094, "F263": 2.121, "O119": 2.243, "O242": 2.49}, "iao_charge": 1.69, "iao_charge_in_the_clean_stack": 1.64}, {"atom": "Hf50", "bonds_angstrom": {"O127": 1.924, "O119": 2.003, "O196": 2.036, "O214": 2.121, "O105": 2.127, "O92": 2.565}, "iao_charge": 1.57, "iao_charge_in_the_clean_stack": 1.57}, {"atom": "O135", "bonds_angstrom": {"Si169": 1.621, "Si159": 1.651}, "bond_angles_degrees": [123.8], "iao_charge": -0.9, "iao_charge_in_the_clean_stack": -0.88}, {"atom": "O242", "bonds_angstrom": {"Si169": 1.691, "Si154": 1.7, "Zr44": 2.49}, "bond_angles_degrees": [117.0, 117.1, 121.6], "iao_charge": -0.9, "iao_charge_in_the_clean_stack": -0.88}], "distances_across_the_defect_angstrom": {"Si169–Zr44": 3.67, "Hf46–Zr44": 3.72, "Si169–Hf46": 4.46}, "new_bonds_angstrom": {"Zr44–F263": 2.12, "Hf46–F263": 2.12, "Hf49–O250": 2.51, "Hf50–O92": 2.56, "O128–H262": 0.97, "O135–Si169": 1.62}, "broken_bonds_angstrom": {"Hf50–O135": 3.19, "Hf50–O242": 2.85}, "largest_move_of_a_host_atom_angstrom": {"within 5 Å": 1.08, "beyond": 0.22}, "localised_orbitals": [{"eV": 5.38, "spin": "both", "filling": 0.0, "share_on_the_near_atoms": 0.41, "largest_shares": {"Zr44": 0.21, "Zr32": 0.05, "Hf50": 0.04, "Zr33": 0.04}}], "included_correction_for_periodic_images_eV": 0.15, "near_atoms_angstrom": {"F263": [0.41, -0.08, -0.4], "Hf46": [-1.25, -1.08, -1.25], "O254": [-0.1, 1.14, 1.84], "O225": [-0.32, -2.48, 0.04], "Si169": [0.62, 2.27, 1.02], "Zr44": [2.29, 0.06, -1.38], "O214": [-0.15, 2.66, -0.36], "O121": [-1.96, 0.75, -1.78], "O242": [2.11, 1.76, 0.43], "O103": [0.81, -0.24, -2.83], "Si162": [-0.09, 0.27, 3.22], "O243": [-2.8, -1.73, -0.31], "O235": [0.48, -1.22, 3.04], "O126": [2.28, -1.96, -1.81], "O117": [-0.51, -2.41, -2.57], "O119": [1.83, 2.01, -2.39], "O250": [3.57, -0.75, 0.05], "Zr41": [-2.05, 2.78, -1.41], "O210": [-1.64, 0.12, 3.61], "O241": [-3.53, 2.17, 0.36], "O135": [0.96, 3.7, 1.7], "Hf50": [1.31, 3.71, -1.48], "Si154": [3.45, 1.93, 1.46], "O92": [-0.63, 2.94, -2.96], "O98": [-2.9, -1.56, -2.92], "O97": [3.7, 0.44, -2.88], "H262": [4.16, 2.51, -1.0], "O196": [2.67, 4.38, -0.12], "Si159": [2.42, 4.47, 1.53], "O127": [0.15, 5.18, -1.94], "O128": [4.74, 2.74, -1.75], "O105": [2.93, 4.31, -2.71]}}, {"charge": "+1", "net_spin_moment_mu_B": 1, "atoms": [{"atom": "H262", "bonds_angstrom": {"O128": 0.984}, "iao_charge": 0.34}, {"atom": "F263", "bonds_angstrom": {"Hf46": 2.066, "Zr44": 2.175}, "bond_angles_degrees": [118.5], "iao_charge": -0.49}, {"atom": "Si169", "bonds_angstrom": {"O254": 1.573, "O135": 1.621, "O214": 1.623, "O242": 1.687}, "bond_angles_degrees": [101.6, 103.1, 104.4, 112.2, 114.0, 119.6], "iao_charge": 1.77, "iao_charge_in_the_clean_stack": 1.77}, {"atom": "Hf46", "bonds_angstrom": {"O243": 1.941, "O117": 2.01, "O121": 2.044, "F263": 2.066, "O225": 2.113, "O98": 2.552, "O103": 2.556}, "iao_charge": 1.6, "iao_charge_in_the_clean_stack": 1.56}, {"atom": "Zr44", "bonds_angstrom": {"O250": 2.106, "O126": 2.166, "F263": 2.175, "O103": 2.195, "O97": 2.234, "O119": 2.306, "O242": 2.435}, "iao_charge": 1.36, "iao_charge_in_the_clean_stack": 1.64}, {"atom": "Hf49", "bonds_angstrom": {"O137": 1.977, "O229": 2.01, "O126": 2.017, "O132": 2.182, "O115": 2.279, "O250": 2.454}, "iao_charge": 1.61, "iao_charge_in_the_clean_stack": 1.63}, {"atom": "O205", "bonds_angstrom": {"Si187": 1.61, "Zr43": 2.088}, "bond_angles_degrees": [96.9], "iao_charge": -0.86, "iao_charge_in_the_clean_stack": -0.86}, {"atom": "Hf50", "bonds_angstrom": {"O127": 1.922, "O119": 1.988, "O196": 2.038, "O214": 2.121, "O105": 2.125, "O92": 2.615}, "iao_charge": 1.56, "iao_charge_in_the_clean_stack": 1.57}], "distances_across_the_defect_angstrom": {"Si169–Zr44": 3.6, "Hf46–Zr44": 3.64, "Si169–Hf46": 4.42}, "new_bonds_angstrom": {"Zr44–F263": 2.18, "Hf46–F263": 2.07, "Hf49–O250": 2.45, "Hf50–O92": 2.62, "O128–H262": 0.98, "O135–Si169": 1.62}, "broken_bonds_angstrom": {"Hf49–O205": 2.92, "Hf50–O135": 3.2, "Hf50–O242": 2.86}, "largest_move_of_a_host_atom_angstrom": {"within 5 Å": 1.11, "beyond": 0.26}, "hirshfeld_spins": {"Zr44": 0.64}, "hyperfine_couplings_MHz": [{"atom": "Zr44", "isotope": "Zr-91", "isotropic": 57.6, "principal_values": [13.9, 64.6, 94.3]}, {"atom": "O128", "isotope": "O-17", "isotropic": -36.7, "principal_values": [-45.8, -32.2, -32.0]}, {"atom": "F263", "isotope": "F-19", "isotropic": -0.5, "principal_values": [-20.4, -17.7, 36.7]}, {"atom": "H262", "isotope": "H-1", "isotropic": 4.1, "principal_values": [-9.4, -7.1, 28.8]}], "localised_orbitals": [{"eV": 4.19, "spin": "up", "filling": 1.0, "share_on_the_near_atoms": 0.87, "largest_shares": {"Zr44": 0.53, "H262": 0.13}}], "included_correction_for_periodic_images_eV": 0.04}, {"charge": "0", "net_spin_moment_mu_B": 0, "atoms": [{"atom": "H262", "bonds_angstrom": {"Si169": 1.517, "Zr44": 2.079}, "bond_angles_degrees": [113.0], "iao_charge": -0.23}, {"atom": "F263", "bonds_angstrom": {"Si169": 1.753, "Hf46": 2.188}, "bond_angles_degrees": [114.9], "iao_charge": -0.5}, {"atom": "Si169", "bonds_angstrom": {"H262": 1.517, "O254": 1.58, "O214": 1.628, "F263": 1.753, "O242": 1.823}, "iao_charge": 1.62, "iao_charge_in_the_clean_stack": 1.77}, {"atom": "Hf46", "bonds_angstrom": {"O243": 1.901, "O121": 2.041, "O117": 2.048, "O225": 2.12, "F263": 2.188, "O98": 2.302, "O103": 2.719}, "iao_charge": 1.55, "iao_charge_in_the_clean_stack": 1.56}, {"atom": "Zr44", "bonds_angstrom": {"O97": 2.017, "O250": 2.019, "H262": 2.079, "O126": 2.112, "O103": 2.113, "O119": 2.228, "O242": 2.338}, "iao_charge": 1.57, "iao_charge_in_the_clean_stack": 1.64}], "distances_across_the_defect_angstrom": {"Si169–Zr44": 3.01, "Si169–Hf46": 3.33, "Hf46–Zr44": 4.04}, "new_bonds_angstrom": {"Zr44–H262": 2.08, "Hf46–F263": 2.19, "Si169–H262": 1.52, "Si169–F263": 1.75}, "largest_move_of_a_host_atom_angstrom": {"within 5 Å": 0.48, "beyond": 0.15}, "localised_orbitals": [{"eV": 5.83, "spin": "both", "filling": 0.0, "share_on_the_near_atoms": 0.4, "largest_shares": {"Zr44": 0.2, "Zr41": 0.07, "Zr12": 0.04}}], "included_correction_for_periodic_images_eV": 0.0}, {"charge": "−1", "net_spin_moment_mu_B": 1, "atoms": [{"atom": "H262", "bonds_angstrom": {"Si169": 1.575, "Zr44": 2.003}, "bond_angles_degrees": [98.1], "iao_charge": -0.17}, {"atom": "F263", "bonds_angstrom": {"Si169": 1.76, "Hf46": 2.13}, "bond_angles_degrees": [118.8], "iao_charge": -0.49}, {"atom": "Si169", "bonds_angstrom": {"H262": 1.575, "O254": 1.602, "O214": 1.661, "F263": 1.76, "O242": 1.828}, "iao_charge": 1.49, "iao_charge_in_the_clean_stack": 1.77}, {"atom": "Hf46", "bonds_angstrom": {"O243": 1.914, "O117": 2.039, "O121": 2.044, "F263": 2.13, "O225": 2.134, "O98": 2.294, "O103": 2.574}, "iao_charge": 1.55, "iao_charge_in_the_clean_stack": 1.56}, {"atom": "Zr44", "bonds_angstrom": {"H262": 2.003, "O250": 2.065, "O103": 2.146, "O97": 2.17, "O126": 2.215, "O119": 2.293, "O242": 2.316}, "iao_charge": 1.24, "iao_charge_in_the_clean_stack": 1.64}], "distances_across_the_defect_angstrom": {"Si169–Zr44": 2.72, "Si169–Hf46": 3.35, "Hf46–Zr44": 3.9}, "new_bonds_angstrom": {"Zr44–H262": 2.0, "Hf46–F263": 2.13, "Si169–H262": 1.58, "Si169–F263": 1.76}, "largest_move_of_a_host_atom_angstrom": {"within 5 Å": 0.47, "beyond": 0.22}, "hirshfeld_spins": {"Zr44": 0.56, "Si169": 0.13}, "hyperfine_couplings_MHz": [{"atom": "Si169", "isotope": "Si-29", "isotropic": -117.2, "principal_values": [-141.2, -106.7, -103.7]}, {"atom": "Zr44", "isotope": "Zr-91", "isotropic": 85.9, "principal_values": [51.0, 90.4, 116.1]}, {"atom": "H262", "isotope": "H-1", "isotropic": 57.4, "principal_values": [45.5, 58.7, 68.0]}, {"atom": "F263", "isotope": "F-19", "isotropic": 13.8, "principal_values": [-1.4, 3.2, 39.7]}], "localised_orbitals": [{"eV": 4.26, "spin": "up", "filling": 1.0, "share_on_the_near_atoms": 0.92, "largest_shares": {"Zr44": 0.45, "H262": 0.13, "Si169": 0.1}}], "included_correction_for_periodic_images_eV": 0.06}, {"charge": "−2", "net_spin_moment_mu_B": 0, "atoms": [{"atom": "H262", "bonds_angstrom": {"Zr44": 1.857}, "iao_charge": -0.22}, {"atom": "F263", "bonds_angstrom": {"Si169": 1.746, "Hf46": 2.183}, "bond_angles_degrees": [96.4], "iao_charge": -0.49}, {"atom": "Si169", "bonds_angstrom": {"O254": 1.622, "O214": 1.694, "F263": 1.746}, "bond_angles_degrees": [91.3, 99.3, 106.1], "iao_charge": 1.16, "iao_charge_in_the_clean_stack": 1.77}, {"atom": "Hf46", "bonds_angstrom": {"O243": 1.938, "O117": 2.044, "O121": 2.044, "O225": 2.108, "F263": 2.183, "O98": 2.482, "O103": 2.49}, "iao_charge": 1.49, "iao_charge_in_the_clean_stack": 1.56}, {"atom": "Zr44", "bonds_angstrom": {"H262": 1.857, "O126": 2.178, "O250": 2.2, "O103": 2.209, "O242": 2.228, "O97": 2.312, "O119": 2.324}, "iao_charge": 1.22, "iao_charge_in_the_clean_stack": 1.64}, {"atom": "O242", "bonds_angstrom": {"Si154": 1.659, "Zr44": 2.228, "Hf50": 2.244}, "bond_angles_degrees": [108.2, 122.5, 124.4], "iao_charge": -0.85, "iao_charge_in_the_clean_stack": -0.88}], "distances_across_the_defect_angstrom": {"Si169–Zr44": 2.64, "Si169–Hf46": 2.94, "Hf46–Zr44": 3.68}, "new_bonds_angstrom": {"Zr44–H262": 1.86, "Hf46–F263": 2.18, "Hf48–O250": 2.31, "Si169–F263": 1.75}, "broken_bonds_angstrom": {"Si169–O242": 2.28}, "largest_move_of_a_host_atom_angstrom": {"within 5 Å": 0.84, "beyond": 0.33}, "localised_orbitals": [{"eV": 1.12, "spin": "both", "filling": 1.0, "share_on_the_near_atoms": 0.84, "largest_shares": {"H262": 0.34, "Si169": 0.12, "O242": 0.09, "Zr44": 0.06}}, {"eV": 3.25, "spin": "both", "filling": 1.0, "share_on_the_near_atoms": 0.95, "largest_shares": {"H262": 0.25, "Si169": 0.23, "Zr44": 0.2, "O214": 0.06}}], "included_correction_for_periodic_images_eV": 0.21}], "hydrogen's_vibrations_in_r²SCAN": {"charge": "+2", "stretches_with_only_that_bond's_atoms_moving_per_cm": [{"bond": "O128–H262", "length_angstrom": 0.976, "with_H": {"harmonic": 3517, "anharmonic_fundamental": 3305}, "with_D": {"harmonic": 2561, "anharmonic_fundamental": 2448}}]}, "higher_forms_with_the_passivant": {"charge +2": {"r²SCAN": [{"eV_higher": 0.33, "net_spin_moment_mu_B": 0, "new_bonds_angstrom": {"Zr44–F263": 2.14, "Hf46–F263": 2.12, "O135–Si169": 1.66, "O145–H262": 1.0}}, {"eV_higher": 0.5, "net_spin_moment_mu_B": 0, "new_bonds_angstrom": {"Zr44–F263": 2.12, "Hf46–F263": 2.13, "Hf50–O92": 2.71, "O135–Si169": 1.63, "O145–H262": 1.07, "O250–H262": 1.36}, "broken_bonds_angstrom": {"Hf50–O135": 3.11}}, {"eV_higher": 0.79, "net_spin_moment_mu_B": 0, "new_bonds_angstrom": {"Zr44–F263": 2.42, "Hf46–F263": 2.35, "O128–H262": 0.98, "Si169–F263": 1.67}}, {"eV_higher": 0.97, "net_spin_moment_mu_B": 0, "new_bonds_angstrom": {"Hf39–H262": 2.35, "Zr44–F263": 2.12, "Hf46–F263": 2.11, "Hf50–O137": 2.36, "O119–H262": 0.99, "O135–Si169": 1.68}, "broken_bonds_angstrom": {"Zr35–O119": 3.18, "Hf50–O242": 3.1}}, {"eV_higher": 1.63, "net_spin_moment_mu_B": 0, "new_bonds_angstrom": {"Hf39–H262": 2.36, "Zr44–F263": 2.36, "Hf46–F263": 2.36, "Hf50–O137": 2.63, "O119–H262": 0.99, "Si169–F263": 1.69}, "broken_bonds_angstrom": {"Zr35–O119": 3.13, "Hf50–O242": 2.91}}, {"eV_higher": 2.04, "net_spin_moment_mu_B": 0, "new_bonds_angstrom": {"Hf40–O55": 2.78, "Zr44–F263": 2.28, "Hf46–F263": 2.37, "O103–H262": 0.99, "Si169–F263": 1.71}, "broken_bonds_angstrom": {"Hf46–O103": 3.35}}]}, "charge +1": {"r²SCAN": [{"eV_higher": 0.34, "net_spin_moment_mu_B": 1, "new_bonds_angstrom": {"Zr44–H262": 2.1, "Zr44–F263": 2.1, "Hf46–F263": 2.13, "Hf48–H262": 2.15, "Hf49–O250": 2.58, "Hf50–O92": 2.61, "O135–Si169": 1.62}, "broken_bonds_angstrom": {"Hf50–O135": 3.14}}, {"eV_higher": 0.44, "net_spin_moment_mu_B": 1, "new_bonds_angstrom": {"Zr44–F263": 2.07, "Hf46–F263": 2.08, "O128–H262": 0.98, "O135–Si169": 1.98}}, {"eV_higher": 0.86, "net_spin_moment_mu_B": 1, "new_bonds_angstrom": {"Zr44–F263": 2.42, "Hf46–F263": 2.34, "O128–H262": 0.98, "Si169–F263": 1.67}}, {"eV_higher": 1.62, "net_spin_moment_mu_B": 1, "new_bonds_angstrom": {"Hf39–H262": 2.36, "Zr44–F263": 2.39, "Hf46–F263": 2.32, "Hf50–O137": 2.58, "O119–H262": 0.99, "Si169–F263": 1.68}, "broken_bonds_angstrom": {"Zr35–O119": 3.07, "Hf50–O242": 2.97}}]}, "charge 0": {"HSE06": [{"eV_higher": 0.11, "net_spin_moment_mu_B": 0, "new_bonds_angstrom": {"Zr44–H262": 1.89, "Zr44–F263": 2.16, "Hf46–F263": 2.1, "Hf48–H262": 1.92, "Hf49–O250": 2.33, "Hf50–O92": 2.51, "O135–Si169": 1.62}, "broken_bonds_angstrom": {"Hf50–O135": 3.22, "Hf50–O242": 2.86}}], "r²SCAN": [{"eV_higher": 0.14, "net_spin_moment_mu_B": 0, "new_bonds_angstrom": {"Zr44–H262": 1.89, "Zr44–F263": 2.16, "Hf46–F263": 2.08, "Hf48–H262": 1.92, "Hf49–O250": 2.34, "Hf50–O92": 2.59, "O135–Si169": 1.63}, "broken_bonds_angstrom": {"Hf50–O135": 3.16}}, {"eV_higher": 0.41, "net_spin_moment_mu_B": 0, "new_bonds_angstrom": {"Zr44–F263": 2.21, "Hf46–H262": 2.32, "Hf46–F263": 2.37, "Si169–H262": 1.55, "Si169–F263": 1.71}}, {"eV_higher": 0.92, "net_spin_moment_mu_B": 0, "new_bonds_angstrom": {"Zr44–H262": 1.99, "Hf46–H262": 1.97, "Si169–F263": 1.56}, "broken_bonds_angstrom": {"Hf46–O98": 2.89}}]}, "charge −1": {"r²SCAN": [{"eV_higher": 0.35, "net_spin_moment_mu_B": 1, "new_bonds_angstrom": {"Zr44–H262": 2.1, "Hf46–F263": 2.17, "Hf47–O243": 2.54, "Si169–H262": 1.5, "Si169–F263": 1.79}, "broken_bonds_angstrom": {"Hf46–O103": 3.04}}]}}, "run_times": ["r²SCAN relaxation in our DFT code, 27 runs (260 to 261 atoms): 146 to 2,642 s each on 16 vCPUs (AMD EPYC, AMD EPYC 9755, AMD EPYC 9R45, Intel Xeon, Intel Xeon 6975P-C, Intel Xeon Platinum 8259CL).", "search of the defect's forms with the learned potential PET-MAD, 4 runs (260 to 262 atoms): 289 to 495 s each on 16 vCPUs (AMD EPYC).", "r²SCAN single point with a search for lower states in our DFT code, 6 runs (260 to 261 atoms): 239 to 1,755 s each on 16 vCPUs (AMD EPYC, AMD EPYC 9755, Intel Xeon, Intel Xeon 6975P-C).", "r²SCAN rough single points on the proposed forms in our DFT code, 7 runs (260 to 262 atoms): 51 to 671 s each on 16 vCPUs (AMD EPYC, AMD EPYC 9R45, Intel Xeon, Intel Xeon 6975P-C).", "relaxations with a learned potential, and not DFT, 20 runs (260 to 262 atoms): 6 to 21 s each on one shared H100.", "HSE06 relaxation in our DFT code, 4 runs (260 to 261 atoms): 552 to 1,819 s each on 16 vCPUs (AMD EPYC, Intel Xeon).", "HSE06 single point with a search for lower states in our DFT code (261 atoms): 51 s on one H200.", "HSE06 relaxation in our DFT code, 3 runs (260 atoms): 1,517 to 2,475 s each on 32 vCPUs (Intel Xeon).", "HSE06 single point with a search for lower states in our DFT code, 5 runs (260 atoms): 1,076 to 2,463 s each on 32 vCPUs (AMD EPYC, Intel Xeon).", "HISS single point with a search for lower states in our DFT code, 5 runs (260 atoms): 1,168 to 3,014 s each on 32 vCPUs (AMD EPYC, AMD EPYC 9755, Intel Xeon).", "HISS single point with a search for lower states in our DFT code, 6 runs (261 to 262 atoms): 76 to 112 s each on one H100.", "TASK single point with a search for lower states in our DFT code, 6 runs (260 to 261 atoms): 261 to 1,883 s each on 16 vCPUs (AMD EPYC, Intel Xeon).", "r²SCAN relaxation in our DFT code, 34 runs (261 to 262 atoms): 15 to 41 s each on one H100.", "r²SCAN single point with a search for lower states in our DFT code, 5 runs (262 atoms): 18 to 35 s each on one H100.", "HSE06 relaxation in our DFT code, 6 runs (262 atoms): 24 to 52 s each on one H100.", "HSE06 single point with a search for lower states in our DFT code, 5 runs (262 atoms): 55 to 66 s each on one H100.", "TASK single point with a search for lower states in our DFT code, 5 runs (262 atoms): 18 to 33 s each on one H100.", "r²SCAN displacements of hydrogen in our DFT code (262 atoms): 608 s on 16 vCPUs (Intel Xeon 6975P-C)."]}